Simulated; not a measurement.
{"formula": "CaAl2GeO6", "space_group": "R-3", "property": "band gap under pressure", "method": {"name": "r²SCAN, from cells of slightly less and more volume with the shape and atoms relaxed, at 0 K", "program": "dft", "known_error": "In our tests of r²SCAN on nine mostly stiff crystals without moments, the gap's dE/d ln V was on average 1.0 eV from the measured one and its dE/dP 7 meV per GPa, though a soft crystal's error per GPa can be many times that."}, "notes": ["The remaining notes are on the crystal's structure and ground state.", "The gap in r²SCAN is typically 20 to 30% too narrow, by our tests."], "structure": {"cell": {"a": 4.883, "c": 16.606}, "sites": [["Ca", "3a", 0, 0, 0], ["Al", "6c", 0, 0, 0.177], ["Ge", "3b", 0, 0, 0.5], ["O", "18f", 0.0049, 0.3449, 0.7737]], "relaxed_in": "r²SCAN", "starting_structure": "a calculated one from the Open Quantum Materials Database"}, "values": {"gap_slope_with_pressure_meV_per_GPa": 64.8, "gap_slope_with_log_volume_eV": -8.21, "least_direct_gap_slope_with_log_volume_eV": -7.89, "hydrostatic_bulk_modulus_GPa": 127}, "ground_state": {"method": "r²SCAN", "program": "dft", "energy_above_hull_meV_per_atom": 75, "band_gap_eV": 5.51, "magnetic_order": "none"}, "notes_on_the_results": {"notes": ["With 2% less and more volume (steps of 0.02 in ln V), and the shape and atoms relaxed, the pressure changes by +2.65 and −2.42 GPa, which is a bulk modulus of 127 GPa. Each 1% of volume changes a by 0.23% and c by 0.55%.", "The r²SCAN gap changes by +165 meV when squeezed and by −163 meV when stretched, so dE/d ln V is −8.21 eV and dE/dP is 64.8 meV per GPa.", "The least direct gap changes by +159 meV when squeezed and by −156 meV when stretched, so its dE/d ln V is −7.89 eV and its dE/dP is 62.2 meV per GPa."]}, "run_times": {"this_property": ["r²SCAN relaxation in a fixed cell, 5 runs (10 atoms, 432 k-points): from 6 s (3 steps) to 21 s (2 steps) on 16 vCPUs, summing to 68 s.", "r²SCAN single point with band energies, 3 runs (10 atoms, bands at 51 k-points): from 6 s (98 k-points) to 6 s (81 k-points) on 4 vCPUs (AMD EPYC), summing to 18 s.", "Together these used 19 vCPU-minutes."]}}